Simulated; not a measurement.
{"formula": "PdCuAu14", "space_group": "P4/mmm", "property": "orbital make-up of the electronic states", "method": {"name": "r²SCAN, with Löwdin's projections of the states", "program": "our DFT code", "known_error": "In our tests on 61 crystals, our DFT code and VASP agreed within 0.05 eV on a centre and 1 point on a share nine times in ten, but another choice of orbitals often changes a share by 10 to 60% of itself, and typically moves a centre by 0.1 eV, or by 0.3 for an early metal's d and 0.7 for a metal's p."}, "notes": ["Our DFT code projects the states on free atoms' orbitals, made orthogonal by Löwdin's method, and our own script averages over energy, so counts and shares are approximate.", "A shell's centre is the mean energy of the middle 80% of its filled states, over all its element's atoms, and its marks are the means around their 10% and 90% points. Its count includes its share of the bonds, so a formally empty shell has one too.", "Energies are from the Fermi level, and states are counted down to −12 eV. A shell may have gaps between its marks, so its centre is a mean and needn't be a level. Weight in a distant band can pull a mark far out, and the centre too.", "Densities of states are of both spins, and are converged to about 5%, except beside narrow peaks and in dips. Those at the Fermi level are averaged over about 0.1 eV, so beside a steep edge they take in its tail.", "These states are calculated without spin–orbit coupling, which would split Au 5d."], "caution": "Some of these results are doubtful; see the notes after them.", "structure": {"cell": {"a": 5.772, "c": 8.183}, "sites": [["Pd", "1a", 0, 0, 0], ["Cu", "1c", 0.5, 0.5, 0], ["Au", "1b", 0, 0, 0.5], ["Au", "1d", 0.5, 0.5, 0.5], ["Au", "2e", 0, 0.5, 0.5], ["Au", "2f", 0, 0.5, 0], ["Au", "8r", 0.2521, 0.2521, 0.2427]], "relaxed_in": "r²SCAN", "starting_structure": "a calculated one from the Alexandria database"}, "values": {"filled_shells": {"Pd 4d": {"electrons_per_atom": 9.5, "centre_eV": -2.28, "lower_mark_eV": -5.1, "upper_mark_eV": -1.1}, "Cu 3d": {"electrons_per_atom": 9.8, "centre_eV": -2.3, "lower_mark_eV": -4.0, "upper_mark_eV": -1.7}, "Au 5d": {"electrons_per_atom": 9.8, "centre_eV": -4.3, "lower_mark_eV": -6.3, "upper_mark_eV": -2.2}}, "states_at_the_fermi_level_per_eV_per_atom": 0.28, "mean_states_per_eV_per_atom_in_ranges_from_the_fermi_level": {"−1.5 to 0 eV": 0.43, "−0.3 to 0 eV": 0.26, "0 to 0.3 eV": 0.27, "0 to 1.5 eV": 0.27}, "shares_at_the_fermi_level_percent": {"Au 5d": 27, "Pd 4d": 8, "Cu 3d": 2, "the rest": 63}, "states_at_the_fermi_level_per_eV_per_atom_of_its_element": {"Pd 4d": 0.34, "Cu 3d": 0.086, "Au 5d": 0.085}}, "ground_state": {"method": "r²SCAN", "program": "our DFT code", "energy_above_hull_meV_per_atom": 6, "magnetic_order": "none"}, "notes_on_the_results": {"notes": ["Within 1.5 eV of the Fermi level the density of states, per eV and atom and averaged over about 0.1 eV, is highest (1.08) at −1.45 eV. Within 1.5 eV of the Fermi level it is lowest (0.23) at +1.35 eV.", "The rest of the states lies in shells that aren't named, such as most elements' outer s, or in no orbital, as between the atoms. At the Fermi level it is so large that the named shells are a poor description. Most metals' empty p shells aren't projected on, so their neighbours' counts and shares take in part of that weight."]}, "run_times": {"this_property": ["Our DFT code, r²SCAN single point with density of states (16 atoms, 180 k-points, 1,152-point k-mesh for the density of states): 63 s on 16 vCPUs (Intel Xeon)."]}}